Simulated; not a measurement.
{"formula": "TlYbSe2", "space_group": "R-3m", "property": "magnetic moments under pressure", "method": {"name": "r²SCAN+rVV10, from cells of slightly less and more volume with the shape and atoms relaxed, at 0 K", "program": "dft", "known_error": "In our tests of r²SCAN on three strongly magnetic metals, the net moment's fall with pressure was within 12% of the measured one in two of them, but three times too small in YFe₂, and in 29 crystals whose d ln m/d ln V was 1 or more, another meta-GGA found no magnetic order in half, and typically differed by a factor of two in the rest."}, "notes": ["The values leave out spin–orbit coupling.", "The remaining notes are on the crystal's structure and ground state.", "r²SCAN binds trivalent Yb too weakly, by about 0.6 eV for each Yb atom beyond its usual error, and divalent YbCl₂ by 0.4, in our tests against measurement. It also puts Yb's filled 4f levels too high, which narrows the gap of a compound of divalent Yb or closes it.", "r²SCAN+rVV10 can give a metal moments that are too large, or that the real one lacks, and can choose the wrong order."], "caution": "The crystal's structure or ground state is in some doubt; see the notes after the results.", "values": {"log_moment_slope_with_log_volume": 0.42, "hydrostatic_bulk_modulus_GPa": 44.0}, "structure": {"cell": {"a": 4.147, "c": 22.252}, "sites": [["Tl", "3a", 0, 0, 0], ["Yb", "3b", 0, 0, 0.5], ["Se", "6c", 0, 0, 0.2355]], "relaxed_in": "r²SCAN+rVV10", "starting_structure": "a calculated one from the Materials Project"}, "ground_state": {"method": "r²SCAN+rVV10", "program": "dft", "energy_above_hull_meV_per_atom": 0, "magnetic_order": "antiferromagnetic"}, "notes_on_the_results": {"notes": ["With 2% less and more volume (steps of 0.02 in ln V), and the shape and atoms relaxed, in the same magnetic order, the pressure changes by +0.92 and −0.84 GPa, which is a bulk modulus of 44.0 GPa. Each 1% of volume changes a by 0.32% and c by 0.36%.", "The integral of the spin density's size, which is 0.18 μB per atom, changes by −0.90% when squeezed and by +0.77% when stretched, so d ln m/d ln V is 0.42.", "The remaining notes are on the crystal's structure and ground state.", "With an open 4f shell on Yb, the crystal may really have a gap: in our tests r²SCAN left none in NaYbS₂, to which HSE06 gave 2.2 eV.", "Spin–orbit coupling takes the ground state's density of states at the Fermi level from 0.66 to 0.83 per eV per atom. So large a change may come from a sharp peak, and is then unreliable."]}, "run_times": {"this_property": ["r²SCAN+rVV10 relaxation in a fixed cell, 7 runs (8 atoms, 432 k-points, spin-polarised): from 89 s (1 step) to 3.9 min (3 steps) on 16 vCPUs (AMD EPYC), summing to 17 min."]}}